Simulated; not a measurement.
{"formula": "FeCO3", "space_group": "R-3c", "property": "the elastic constants, and the bulk, shear and Young's moduli", "method": {"name": "small strains, starting from the crystal as relaxed in r²SCAN+D3", "program": "our DFT code", "run_in": "r²SCAN+D3", "as_run": ["Our DFT code strained the relaxed crystal, in r²SCAN+D3."], "by_quantity": ["bulk modulus: r²SCAN+D3, Hill's mean"], "in_general": "The cell is strained slightly along each independent direction, its atoms are relaxed, and the elastic constants are read from the stresses, in the ground state's own method and magnetic order. The moduli are Hill's means for a dense polycrystal at 0 K. They say how a perfect crystal gives at first, and nothing of when it yields or breaks. Our DFT code, VASP or ABINIT gives the forces and stresses, and our own scripts fit the constants to them. Outside our DFT code they also relax the atoms, and they correct VASP's stress for its cutoff."}, "notes": ["Our DFT code strained the relaxed crystal, in r²SCAN+D3."], "caution": "Some of these results are doubtful; see the notes after them.", "values": {"bulk_modulus_in_GPa": 129, "shear_modulus_in_GPa": 50, "Young's_modulus_in_GPa": 132}, "structure": {"cell": {"a": 4.67, "c": 15.171}, "sites": [["Fe", "6b", 0, 0, 0], ["C", "6a", 0, 0, 0.25], ["O", "18e", 0.2753, 0, 0.25]], "relaxed_in": "r²SCAN+D3", "starting_structure": "a measured one from the Crystallography Open Database"}, "notes_on_the_results": {"notes": ["Elastic constants in GPa (atoms relaxed under strains of about 1%, x along a and y in the plane of a and b, averaged over magnetic domains): C₁₁ = 238, C₁₂ = 122, C₁₃ = 86.3, C₃₃ = 149, C₄₄ = 44.4, C₁₄ = 11.6.", "A polycrystal, by Hill's mean: bulk modulus 129 GPa, shear modulus 49.7 GPa, Young's modulus 132 GPa, Poisson's ratio 0.33."], "on_the_method": {"caveats": ["D3's coefficients change steeply with this crystal's size, which may have given it a false cell, energy, modulus or magnetic order."]}}, "run_times": {"this_calculation": ["Our DFT code, r²SCAN+D3 relaxation in a fixed cell for the elastic constants, 13 runs (10 atoms, 210 k-points, spin-polarised): from 22 s (1 step) to 4.2 min (6 steps) on 16 vCPUs, summing to 21 min.", "Our DFT code, r²SCAN+D3 relaxation in a fixed cell for the elastic constants, with its SCF unconverged, 2 runs (10 atoms, 210 k-points, spin-polarised): 46 to 52 s each on 16 vCPUs (Intel Xeon).", "Together these used 5.9 vCPU-hours."]}}